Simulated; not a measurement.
{"formula": "Mg2Ag7Al2", "space_group": "Imm2", "property": "orbital make-up of the electronic states", "method": {"name": "r²SCAN, with Löwdin's projections of the states", "program": "our DFT code", "known_error": "In our tests on 61 crystals, our DFT code and VASP agreed within 0.05 eV on a centre and 1 point on a share nine times in ten, but another choice of orbitals often changes a share by 10 to 60% of itself, and typically moves a centre by 0.1 eV, or by 0.3 for an early metal's d and 0.7 for a metal's p."}, "notes": ["Our DFT code projects the states on free atoms' orbitals, made orthogonal by Löwdin's method, and our own script averages over energy, so counts and shares are approximate.", "A shell's centre is the mean energy of the middle 80% of its filled states, over all its element's atoms, and its marks are the means around their 10% and 90% points. Its count includes its share of the bonds, so a formally empty shell has one too.", "Energies are from the Fermi level, and states are counted down to −12 eV, or −17 for Al 3p. A shell may have gaps between its marks, so its centre is a mean and needn't be a level. Weight in a distant band can pull a mark far out, and the centre too.", "Densities of states are of both spins, and are converged to about 5%, except beside narrow peaks and in dips. Those at the Fermi level are averaged over about 0.1 eV, so beside a steep edge they take in its tail."], "caution": "Some of these results are doubtful; see the notes after them.", "values": {"filled_shells": {"Ag 4d": {"electrons_per_atom": 9.8, "centre_eV": -5.39, "lower_mark_eV": -6.4, "upper_mark_eV": -4.3}, "Al 3p": {"electrons_per_atom": 2.9, "centre_eV": -3.37, "lower_mark_eV": -7.0, "upper_mark_eV": -0.6}}, "states_at_the_fermi_level_per_eV_per_atom": 0.21, "mean_states_per_eV_per_atom_in_ranges_from_the_fermi_level": {"−1.5 to 0 eV": 0.28, "−0.3 to 0 eV": 0.22, "0 to 0.3 eV": 0.24, "0 to 1.5 eV": 0.23}, "shares_at_the_fermi_level_percent": {"Al 3p": 29, "Ag 4d": 9, "the rest": 62}, "states_at_the_fermi_level_per_eV_per_atom_of_its_element": {"Ag 4d": 0.029, "Al 3p": 0.33}}, "structure": {"cell": {"a": 4.518, "b": 12.22, "c": 6.929}, "sites": [["Mg", "4d", 0, 0.2112, 0], ["Ag", "2a", 0, 0, 0.1651], ["Ag", "4d", 0, 0.1498, 0.4898], ["Ag", "4d", 0, 0.3607, 0.7023], ["Ag", "4d", 0, 0.3694, 0.2961], ["Al", "2a", 0, 0, 0.7757], ["Al", "2b", 0, 0.5, 0.9915]], "relaxed_in": "r²SCAN", "starting_structure": "a calculated one from the Alexandria database"}, "ground_state": {"method": "r²SCAN", "program": "our DFT code", "energy_above_hull_meV_per_atom": 56, "magnetic_order": "none"}, "notes_on_the_results": {"notes": ["Within 1.5 eV of the Fermi level the density of states, per eV and atom and averaged over about 0.1 eV, is highest (0.37) at −1.30 eV. Within 1.5 eV of the Fermi level it is lowest (0.19) at +1.00 eV.", "The rest of the states lies in shells that aren't named, such as most elements' outer s, or in no orbital, as between the atoms. At the Fermi level it is so large that the named shells are a poor description. Most metals' empty p shells aren't projected on, so their neighbours' counts and shares take in part of that weight."]}, "run_times": {"this_property": ["Our DFT code, r²SCAN single point with density of states (11 atoms, 9×9×9 k-mesh, 16×16×16 k-mesh for the density of states): 4.0 min on 16 vCPUs (Intel Xeon)."]}}